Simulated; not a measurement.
{"formula": "GeH3SCl3", "space_group": "Cm", "property": "relaxed structure and formation energy", "method": {"name": "r²SCAN+rVV10", "program": "dft", "known_error": "On molecular and organic crystals with hydrogen in our tests, none with a Hubbard U, it put 14 formation energies 0.1 eV per atom below their measured enthalpies, and made volumes 5% too small, on average. Its competing phases and elements may have used any of our builds. Put on one zero, their energies agreed within 0.13 meV per atom in nine of ten, but about one magnetic run in fifty ended in another state."}, "notes": ["A learned potential took the relaxation's first steps, and DFT finished it. No distortion of lower symmetry was looked for, except any that an order of spins or orbitals brings, so the crystal may be unstable against one.", "The hull is built from a list of measured and predicted phases of these elements, in the same method. Most of those were relaxed by a learned potential and then loosely by DFT, which in a few left the potential's cell as it was.", "The formation energy leaves out zero-point energy, which matters with so much hydrogen.", "The cohesive energy is relative to free atoms, and not to free molecules.", "A label such as H1 counts that element's sites, in the structure's order.", "Our list of phases has no other structure of this formula, so none was compared.", "In a crystal of molecules, the gap in r²SCAN+rVV10 was typically 35 to 45% narrower than by G₀W₀ in our tests."], "caution": "Some of these results are doubtful; see the notes after them.", "values": {"formation_energy_eV_per_atom": -0.587, "energy_above_hull_meV_per_atom": 26, "cohesive_energy_eV_per_atom": 2.85, "band_gap_eV": 2.29, "gap_is_direct": true, "least_direct_gap_eV": 2.29, "density_g_per_cm3": 2.26, "volume_Å3_per_atom": 19.63, "magnetic_order": "none", "dimensions_of_bonding": 0, "is_polar": true, "nearest_neighbours_Å": {"H–S": 1.36, "H–Cl": 2.13, "Ge–Cl": 2.34}, "neighbours": {"Ge": "6 Cl (3 at 2.34 to 2.39 and 3 at 3.02 to 3.04 Å) [GeCl₃ trigonal pyramid]", "H1": "1 S at 1.36 Å, facing 2 Cl at 2.70 Å (S–H···Cl 133°)", "H2": "1 S at 1.39 Å, facing 1 Cl at 2.13 Å (S–H···Cl 168°)", "S": "3 H (1 at 1.36 and 2 at 1.39 Å)", "Cl1": "2 Ge at 2.34 and 3.02 Å (178° apart)", "Cl2": "1 H at 2.13 Å (bonded to another atom) and 2 Ge at 2.39 and 3.04 Å (Ge–Cl–Ge 170°)"}, "lowest_mixture_of_other_formulas": [{"formula": "GeCl4", "space_group": "P2_1/c", "share_of_atoms": 0.469, "formation_energy_eV_per_atom": -1.155, "structure_is_from": "the Materials Project"}, {"formula": "H2", "space_group": "I4/mmm", "share_of_atoms": 0.25, "formation_energy_eV_per_atom": -0.004, "structure_is_from": "the Materials Project"}, {"formula": "H2S", "space_group": "Pbcm", "share_of_atoms": 0.188, "formation_energy_eV_per_atom": -0.175, "structure_is_from": "the Materials Project"}, {"formula": "GeS2", "space_group": "I-42d", "share_of_atoms": 0.094, "formation_energy_eV_per_atom": -0.399, "structure_is_from": "the Materials Project"}], "energy_above_that_mixture_meV_per_atom": 26}, "structure": {"cell": {"a": 7.516, "b": 7.796, "c": 5.362, "beta": 91.31}, "sites": [["Ge", "2a", 0, 0, 0], ["H", "2a", 0.3828, 0, 0.3629], ["H", "4b", 0.1103, 0.3721, 0.33], ["S", "2a", 0.5442, 0, 0.4834], ["Cl", "2a", 0.9949, 0, 0.5639], ["Cl", "4b", 0.2206, 0.2203, 0.0418]], "relaxed_in": "r²SCAN+rVV10", "before_relaxation": {"source": "a calculated one from the Alexandria database", "space_group": "P1", "cell": {"a": 5.666, "b": 5.76, "c": 6.071, "alpha": 78.68, "beta": 88.22, "gamma": 85}, "sites": [["Ge", "1a", 0, 0, 0], ["H", "1a", 0.3098, 0.7117, 0.4964], ["H", "1a", 0.4713, 0.7016, 0.789], ["H", "1a", 0.6688, 0.7164, 0.503], ["S", "1a", 0.4974, 0.5747, 0.6105], ["Cl", "1a", 0.4284, 0.9245, 0.0037], ["Cl", "1a", 0.9709, 0.9336, 0.4041], ["Cl", "1a", 0.9942, 0.4112, 0.9452]]}}, "notes_on_the_results": {"notes": ["The crystal's relaxation moved far from the starting structure.", "The crystal's relaxation began in space group P1 with 8 atoms in the primitive cell, and ended within 0.03 Å of the higher symmetry of space group Cm.", "Through its 6 Cl, Ge shares corners with 6 Ge (Ge–Cl–Ge 170 to 178°). That count leaves out S.", "The strongest bonds, judged by their lengths, form separate GeCl₃ and H₃S groups, and the shortest contact between those is H–Cl at 2.13 Å. Between atoms other than H it is Ge–Cl at 3.02 Å.", "The formation energy is relative to diamond Ge, H₂ molecules, orthorhombic S₈ and Cl₂ molecules.", "No moments survive from a start with parallel spins.", "The band gap is direct, at the zone-boundary point k = (0, 1, 0.5). Here k is in the reciprocal axes of the conventional cell."]}, "run_times": {"relaxation_and_ground_state": ["The learned potential PET-MAD, first guess at the structure, which DFT may not use (8 atoms): 18 s on 4 vCPUs (AMD EPYC).", "r²SCAN+rVV10 single point (8 atoms, 60 k-points, spin-polarised): 21 s on 4 vCPUs (Intel Xeon).", "r²SCAN+rVV10 relaxation, 4 runs (8 atoms): from 10 s (54 k-points, 2 steps) to 41 s (250 k-points, 8 steps) on 16 vCPUs (Intel Xeon), summing to 91 s.", "r²SCAN+rVV10 single point with band energies (8 atoms, 54 k-points, bands at 214 k-points): 9 s on 16 vCPUs (Intel Xeon).", "r²SCAN+rVV10 single point with band energies, 4 runs (8 atoms, 54 k-points): from 9 s (bands at 8 k-points) to 13 s (bands at 24 k-points) on 4 vCPUs (Intel Xeon), summing to 44 s.", "Together these used 32 vCPU-minutes."]}}